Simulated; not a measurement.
{"formula": "Ba2YCu2CoO7", "space_group": "Pmmm", "property": "band gap and magnetic moments under pressure", "method": {"name": "r²SCAN+U (U = 2.3 eV on Co), from cells of slightly less and more volume with the shape and atoms relaxed, at 0 K", "program": "dft", "known_error": "In our tests of r²SCAN on nine mostly stiff crystals without moments, the gap's dE/d ln V was on average 1.0 eV from the measured one and its dE/dP 7 meV per GPa, though a soft crystal's error per GPa can be many times that, and those tests say nothing of a magnet's slopes."}, "notes": ["The remaining notes are on the crystal's structure and ground state.", "r²SCAN binds monovalent Cu in oxides too weakly against divalent Cu and the metal, by about 0.1 eV for each Cu atom in our test against measurement. So it makes Cu₂O unstable against CuO and Cu, though the real one is stable.", "r²SCAN+U can choose the wrong magnetic order, or give one to a crystal that really has none."], "caution": "The crystal's structure or ground state is in some doubt; see the notes after the results.", "values": {"gap_slope_with_pressure_meV_per_GPa": -17.0, "gap_slope_with_log_volume_eV": 1.9, "least_direct_gap_slope_with_log_volume_eV": -1.48, "log_moment_slope_with_log_volume": 0.04, "hydrostatic_bulk_modulus_GPa": 111}, "structure": {"cell": {"a": 3.841, "b": 3.864, "c": 11.704}, "sites": [["Ba", "2q", 0, 0, 0.3123], ["Y", "1a", 0, 0, 0], ["Cu", "2t", 0.5, 0.5, 0.1377], ["Co", "1h", 0.5, 0.5, 0.5], ["O", "1d", 0.5, 0, 0.5], ["O", "2r", 0, 0.5, 0.1225], ["O", "2s", 0.5, 0, 0.1219], ["O", "2t", 0.5, 0.5, 0.3461]], "relaxed_in": "r²SCAN+U (U = 2.3 eV on Co)", "starting_structure": "a calculated one from the Materials Project"}, "ground_state": {"method": "r²SCAN+U", "program": "dft", "energy_above_hull_meV_per_atom": 25, "band_gap_eV": 0.09, "magnetic_order": "antiferromagnetic"}, "notes_on_the_results": {"notes": ["With 1% less and more volume (steps of 0.01 in ln V), and the shape and atoms relaxed, in the same magnetic order, the pressure changes by +1.15 and −1.08 GPa, which is a bulk modulus of 111 GPa. Each 1% of volume changes a by 0.21%, b by 0.16% and c by 0.63%.", "The r²SCAN+U gap changes by −19 meV when squeezed and by +19 meV when stretched, so dE/d ln V is 1.90 eV and dE/dP is −17.0 meV per GPa.", "The least direct gap changes by +15 meV when squeezed and by −15 meV when stretched, so its dE/d ln V is −1.48 eV and its dE/dP is 13.3 meV per GPa.", "The integral of the spin density's size, which is 0.28 μB per atom, changes by −0.05% when squeezed and by +0.04% when stretched, so d ln m/d ln V is 0.04.", "The remaining notes are on the crystal's structure and ground state.", "The crystal has moments on Cu, which has no U, and in our tests on such compounds so narrow a gap in r²SCAN+U was typically a seventh of HSE06's."]}, "run_times": {"this_property": ["r²SCAN+U relaxation in a fixed cell, 7 runs (26 atoms, 120 k-points, spin-polarised): from 62 s (1 step) to 2.7 min (4 steps) on 16 vCPUs (Intel Xeon), summing to 14 min.", "r²SCAN+U single point with band energies, 3 runs (26 atoms, 120 k-points, bands at 116 k-points, spin-polarised): 60 to 88 s each on 16 vCPUs (Intel Xeon), summing to 3.8 min.", "Together these used 4.6 vCPU-hours."]}}